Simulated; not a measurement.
{"formula": "VMnAs", "space_group": "P4/nmm", "property": "altermagnetism and spin splitting", "method": {"name": "r²SCAN", "program": "dft", "known_error": "Its classing of a given order agreed with a second analysis for all 137 antiferromagnets in our tests, so it is as sure as the calculated order and structure."}, "notes": ["In the calculated order, spins are opposed in all of the Mn–Mn pairs at 3.34 Å and in none at 3.72 Å. The real crystal's pattern can be another.", "The remaining notes are on the crystal's structure and ground state.", "r²SCAN can give a metal moments that are too large, or that the real one lacks, and can choose the wrong order.", "r²SCAN's large moments on Mn made several metals' volumes over 5% too large in our tests."], "caution": "The crystal's structure or ground state is in some doubt; see the notes after the results.", "values": {"is_altermagnet": false, "largest_spin_moment_within_a_sphere_μB": 3.77}, "structure": {"origin_choice": 2, "cell": {"a": 3.723, "c": 6.461}, "sites": [["V", "2a", 0.75, 0.25, 0], ["Mn", "2c", 0.25, 0.25, 0.3411], ["As", "2c", 0.25, 0.25, 0.7308]], "relaxed_in": "r²SCAN", "starting_structure": "a measured one from the Crystallography Open Database"}, "ground_state": {"method": "r²SCAN", "program": "dft", "energy_above_hull_meV_per_atom": 0, "magnetic_order": "antiferromagnetic"}, "notes_on_the_results": {"notes": ["It isn't an altermagnet, since an inversion takes one spin's atoms to the other's, which makes the two spins' bands the same at every k-point. None of the orders that were searched is one.", "The remaining notes are on the crystal's structure and ground state.", "Learned potentials relaxed some other structures of this formula and put them higher, and DFT didn't calculate them, so one may still be lower."]}}